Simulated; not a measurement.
{"formula": "Sr2Al3Sn", "space_group": "R-3m", "property": "optical response and colour of a metal", "method": {"name": "r²SCAN", "program": "dft", "known_error": "In our tests on 21 metals, its reflectance near 633 nm missed the measured one by 4 percentage points in the median, but by 19 to 28 in copper, TiN and AuAl₂, and in an earlier test by 38 in VN."}, "notes": ["The spectrum is that of independent particles, without local fields or spin–orbit coupling. The free electrons' damping isn't calculated, but taken as 0.1 eV. The transitions between bands are smeared by 0.1 eV, and their lifetimes, which would smooth peaks and dips, are left out.", "A reflectance is a flat surface's at normal incidence, and the colour is that of its mirror reflection in daylight. They and ε are means over polarisations. The film is free-standing and has that mean ε, and the sunlight is AM1.5G. The sphere is far smaller than the wavelength, and a value for a range is a mean over photon energy.", "The lowest plasmon is taken as the first energy at which ε₁ rises through zero with an ε₂ under 2, or under 5 if that zero is sharp. The strongest peak of energy loss can lie far higher. Over 8 eV ε₁ often grazes zero, so the plasmon can be many eV wide, and another zero could have counted. Its energy hasn't been tested against measurement."], "structure": {"cell": {"a": 5.795, "c": 15.315}, "sites": [["Sr", "6c", 0, 0, 0.3775], ["Al", "9d", 0.5, 0, 0.5], ["Sn", "3a", 0, 0, 0]], "relaxed_in": "r²SCAN", "starting_structure": "a calculated one from the Alexandria database"}, "values": {"unscreened_plasma_energy_of_free_electrons_eV": 4.65, "least_unscreened_plasma_energy_over_polarisations_eV": 4.59, "polarisation_of_plasmon_and_onset": "none, as they are those of the mean ε", "lowest_plasmon_eV": 12.5, "interband_onset_eV": null, "reflectance_percent": {"450 nm": 55, "550 nm": 59, "633 nm": 64, "650 nm": 65}, "permittivity_at_633_nm": {"ε1": -9.6, "ε2": 18}, "interband_ε2": {"0.5 eV": 48, "0.75 eV": 45, "1 eV": 40, "1.25 eV": 39, "1.5 eV": 32, "2 eV": 17, "3 eV": 13, "5 eV": 5.5}, "plasmonic_quality_−ε1/ε2_at_633_nm": 0.55, "colour_CIELAB": {"L*": 81, "a*": 2, "b*": 4, "C*": 5}, "sunlight_absorbed_by_an_opaque_piece_percent": 36, "daylight_through_a_10_nm_film_percent": 27, "width_of_hyperbolic_range_eV": 0.0, "absorption_of_a_small_sphere_in_water_um2_per_um3": {"400 to 700 nm": 17, "700 to 1350 nm": 4.3}, "mean_interband_ε2_from_800_to_2500_nm": 40}, "ground_state": {"method": "r²SCAN", "program": "dft", "energy_above_hull_meV_per_atom": 100, "magnetic_order": "none"}, "notes_on_the_results": {"notes": ["The free electrons' plasma energy is 4.65 eV (4.7 across c and 4.6 along c). With the transitions between bands, the lowest plasmon lies at 12.50 eV, where the mean ε₁ rises through zero and ε₂, with the free electrons' part, is 0.17.", "The mean ε₂ of the transitions between bands is already over 1 at 0.3 eV, the lowest energy that is looked at, so no onset is given. A clear window, in which it stays under 1 just above the plasmon, is looked for only where the plasmon lies under 5 eV.", "At 633 nm, depending on the polarisation, it reflects 61% across c and 70% along c, a contrast of 10 points by the unrounded values.", "The absorption of a small sphere of it in water has no strong, clear peak between 0.5 and 5 eV, but rises to 83 μm² per μm³ by 5 eV. The sphere's plasmon needs ε₁ near −3.5 and a small ε₂.", "From 0.92 eV to 0.99 eV, ε₁ is negative for one polarisation and positive for another. But to count as hyperbolic it has to be larger in size than ε₂ in both, and no such range is 0.05 eV wide. Within that stretch it comes nearest at 0.96 eV, where ε is −9.6 + 35i across c and 0.99 + 58i along c."]}, "run_times": {"this_property": ["r²SCAN single point with independent-particle optics (6 atoms, 432 k-points, 75 bands, k·p interpolation between the k-points): 36 s on 4 vCPUs (AMD EPYC)."]}}